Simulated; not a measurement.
{"material": "AgMg(110) on Nb-ended Nb₂AlC(0001) (211 MAX structure)", "family": "metal films on conducting carbides and nitrides", "design": {"metal": "AgMg(110)", "substrate": "Nb2AlC(0001):Nb"}, "interface": "AgMg(110) on Nb-ended Nb₂AlC(0001) (211 MAX structure)", "metal_structure": "caesium chloride", "model": "A clean film on a clean face, at 0 K. It is strained to a common cell with at least six of its atoms to a layer, and never to a smaller one or a multiple of that, even where the two lattices match, so it usually meets the face at many different sites. The work of adhesion is the work to part them, or twice the metal's surface energy if that is less. The contact angle follows from it by the Young–Dupré equation.", "method": "r²SCAN+rVV10 with PAW at 450 eV, in the DFT code. The learned potential PET-MAD searched for the face's reconstruction and the film's placing, and DFT relaxed the lowest that it found, with the ceramic's lower half held and the film's outer layers rigid. There is no dipole correction. Each material's crystal and surface energy, and an insulator's band edges, were calculated once beforehand, and aren't among this design's timed runs.", "check_against_measurements": {"summary": "The work of adhesion was compared with published wetting, mostly read at second hand (Samsonov 1980, Xiao 1996, Nicholas 1998, Frage 2002, and others). Nearly all is of liquid drops, whose works were divided by 0.78, the median ratio of the liquids' measured tensions to the calculated surface energies. Only six pairs on these crystals were scored, too few for a verdict. Changes between Ag, Cu, Co and Ni on TiN were 0.89 J/m² off, against 1.68 for predicting none. The one change of substrate was 2.7 J/m² off, against a single doubtful angle for Co on ZrN, so the least change is supported only for a change of metal. On TiN and TiC, Ag, Cu, Co and Sn came out 0.5 to 1.2 J/m² too high. Pairs that reacted in the laboratory or were disputed were left out, though some are allowed here, such as Co on TiC. The angle was not scored, and the height is unchecked. Those six are all on the rock salt structure. Two that were found later, Cu on Mo₂C and Ag on Ti₂SnC, were missed by 0.1 and 0.2 J/m². The second was calculated to wet fully, so its value is just twice silver's surface energy. The other structures are unchecked, as are films of Sb, Bi and compounds.", "properties": {"work of adhesion": {"bar": "missed, with an error in a change of 1.30 J/m² where at most 0.45 was allowed, on 4 independent changes where 8 were needed", "least_change_taken_as_resolved": "1.5 J/m²"}}}, "warnings": ["This face's ending names its highest atoms, or an ionic crystal's highest cation, which needn't make up its whole outer plane.", "The film is perfectly ordered, and none of its elements is let gather at a face. Its contact angle is only formal."], "work_of_adhesion_J_per_m2": 2.18, "work_to_part_J_per_m2": 3.31, "work_to_part_before_sides_relax_J_per_m2": 3.41, "work_to_part_by_PET_MAD_J_per_m2": 3.1, "given_back_as_sides_relax_J_per_m2": {"film": 0.07, "ceramic": 0.03}, "contact_angle_degrees": 0, "metal_surface_energy_J_per_m2": 1.09, "ceramic_surface_energy_mean_of_both_faces_J_per_m2": 2.66, "first_layer_above_highest_ceramic_atom_angstrom": 2.46, "first_layer_to_nearest_ceramic_atom": {"Ag–Nb": {"least_angstrom": 2.86, "mean_angstrom": 2.88, "film_atoms": 6, "film_atoms_near_the_least": 6, "near_means_within_angstrom": 0.35}, "Ag–C": {"least_angstrom": 3.7, "mean_angstrom": 3.81, "film_atoms": 6, "film_atoms_near_the_least": 6, "near_means_within_angstrom": 0.35}, "Ag–Al": {"least_angstrom": 7.32, "mean_angstrom": 7.33, "film_atoms": 6, "film_atoms_near_the_least": 6, "near_means_within_angstrom": 0.35}, "Mg–Nb": {"least_angstrom": 2.93, "mean_angstrom": 2.95, "film_atoms": 6, "film_atoms_near_the_least": 6, "near_means_within_angstrom": 0.35}, "Mg–C": {"least_angstrom": 3.78, "mean_angstrom": 3.89, "film_atoms": 6, "film_atoms_near_the_least": 6, "near_means_within_angstrom": 0.35}, "Mg–Al": {"least_angstrom": 7.38, "mean_angstrom": 7.4, "film_atoms": 6, "film_atoms_near_the_least": 6, "near_means_within_angstrom": 0.35}}, "in_the_top_angstrom_of_a_cell_of_the_bare_face": "1 Nb", "area_angstrom2": 91.5, "film_principal_strains": [0.0314, -0.0328], "angle_as_laid_between_film_shortest_in_plane_bond_and_face_shortest_repeat_degrees": 0.0, "k_mesh": [3, 3, 1], "crystals": ["Nb₂AlC is indexed in P63/mmc, with a = 3.099 Å, c = 13.924 Å, as DFT relaxed it. It started from the Materials Project's entry mp-996162, which PET-MAD relaxed first.", "AgMg is indexed in Pm-3m, with a = 3.288 Å, as DFT relaxed it. It started from the Crystallography Open Database's entry 1509456, which PET-MAD relaxed first."], "structure_relaxed_by_PET_MAD": {"cell_angstrom": [[6.198, 5.368, 0.0], [-7.747, 8.051, 0.0], [0.0, 0.0, 32.134]], "elements": ["Nb", "Nb", "Nb", "Nb", "Nb", "Nb", "Nb", "Nb", "Nb", "Nb", "Nb", "C", "C", "C", "C", "C", "C", "C", "C", "C", "C", "C", "Nb", "Nb", "Nb", "Nb", "Nb", "Nb", "Nb", "Nb", "Nb", "Nb", "Nb", "Al", "Al", "Al", "Al", "Al", "Al", "Al", "Al", "Al", "Al", "Al", "Nb", "Nb", "Nb", "Nb", "Nb", "Nb", "Nb", "Nb", "Nb", "Nb", "Nb", "C", "C", "C", "C", "C", "C", "C", "C", "C", "C", "C", "Nb", "Nb", "Nb", "Nb", "Nb", "Nb", "Nb", "Nb", "Nb", "Nb", "Nb", "Al", "Al", "Al", "Al", "Al", "Al", "Al", "Al", "Al", "Al", "Al", "Mg", "Mg", "Mg", "Mg", "Mg", "Mg", "Ag", "Ag", "Ag", "Ag", "Ag", "Ag", "Mg", "Mg", "Mg", "Mg", "Mg", "Mg", "Ag", "Ag", "Ag", "Ag", "Ag", "Ag", "Mg", "Mg", "Mg", "Mg", "Mg", "Mg", "Ag", "Ag", "Ag", "Ag", "Ag", "Ag", "Mg", "Mg", "Mg", "Mg", "Mg", "Mg", "Ag", "Ag", "Ag", "Ag", "Ag", "Ag"], "positions_angstrom": [[-4.657, 6.239, 17.17], [-3.101, 8.967, 17.174], [-3.149, 3.549, 17.192], [-1.596, 6.225, 17.197], [-0.053, 8.921, 17.164], [4.675, 6.29, 17.228], [0.0, 3.577, 17.209], [1.521, 6.254, 17.224], [-1.501, 11.651, 17.173], [-6.156, 8.992, 17.209], [3.147, 3.606, 17.202], [-4.643, 8.046, 15.971], [-3.076, 10.75, 15.968], [-3.112, 5.343, 15.947], [-1.572, 8.024, 15.947], [0.004, 10.717, 15.944], [-1.553, 2.687, 15.976], [-0.012, 5.364, 15.978], [1.528, 8.03, 15.955], [-1.53, 13.443, 15.992], [1.567, 2.707, 15.98], [3.106, 5.389, 16.002], [-3.105, 7.151, 14.692], [-1.551, 9.839, 14.691], [-1.547, 4.457, 14.711], [-0.006, 7.14, 14.696], [1.547, 9.823, 14.695], [0.012, 1.791, 14.709], [1.559, 4.476, 14.72], [3.102, 7.144, 14.707], [-6.195, 7.168, 14.7], [-4.638, 9.848, 14.702], [4.657, 4.489, 14.712], [-4.655, 6.259, 12.445], [-3.104, 8.947, 12.446], [-3.098, 3.571, 12.448], [-1.553, 6.253, 12.446], [-0.004, 8.939, 12.444], [4.651, 6.266, 12.451], [0.004, 3.581, 12.452], [1.55, 6.258, 12.449], [-1.554, 11.637, 12.449], [-6.197, 8.953, 12.45], [3.1, 3.587, 12.453], [-3.099, 7.157, 10.206], [-1.55, 9.84, 10.206], [-1.55, 4.473, 10.206], [0.0, 7.157, 10.206], [1.55, 9.84, 10.206], [0.0, 1.789, 10.206], [1.55, 4.473, 10.206], [3.099, 7.157, 10.206], [-6.198, 7.157, 10.206], [-4.648, 9.84, 10.206], [4.648, 4.473, 10.206], [-4.647, 8.052, 8.96], [-3.098, 10.736, 8.96], [-3.098, 5.368, 8.96], [-1.548, 8.052, 8.96], [0.001, 10.736, 8.96], [-1.548, 2.684, 8.96], [0.001, 5.368, 8.96], [1.551, 8.052, 8.96], [-7.746, 8.052, 8.96], [1.551, 2.684, 8.96], [3.1, 5.368, 8.96], [-4.646, 6.263, 7.708], [-3.096, 8.947, 7.708], [-3.096, 3.58, 7.708], [-1.547, 6.263, 7.708], [0.003, 8.947, 7.708], [4.651, 6.263, 7.708], [0.003, 3.58, 7.708], [1.552, 6.263, 7.708], [-1.547, 11.631, 7.708], [-6.195, 8.947, 7.708], [3.102, 3.58, 7.708], [-3.099, 7.157, 5.5], [-1.549, 9.841, 5.5], [-1.549, 4.473, 5.5], [0.0, 7.157, 5.5], [1.55, 9.841, 5.5], [0.0, 1.789, 5.5], [1.55, 4.473, 5.5], [3.099, 7.157, 5.5], [-6.198, 7.157, 5.5], [-4.648, 9.841, 5.5], [4.649, 4.473, 5.5], [4.561, 8.774, 19.691], [0.534, 12.74, 19.669], [1.247, 8.293, 19.697], [0.083, 17.241, 19.69], [-2.835, 12.288, 19.678], [4.028, 13.179, 19.681], [2.65, 10.736, 19.673], [-1.395, 14.789, 19.67], [-0.807, 10.271, 19.636], [6.029, 11.201, 19.674], [-4.644, 14.346, 19.656], [1.918, 15.186, 19.668], [4.271, 11.002, 22.009], [0.338, 14.982, 22.01], [0.884, 10.537, 21.982], [1.428, 6.072, 22.02], [-3.004, 14.552, 22.018], [-2.486, 10.064, 21.976], [2.853, 8.555, 22.003], [-1.088, 12.52, 21.97], [-0.513, 8.09, 21.972], [-1.562, 17.02, 22.016], [-4.428, 12.069, 22.003], [2.289, 12.985, 21.94], [4.5, 8.745, 24.309], [0.626, 12.77, 24.309], [1.143, 8.297, 24.309], [0.11, 17.243, 24.309], [-2.731, 12.323, 24.309], [3.984, 13.218, 24.309], [2.563, 10.758, 24.309], [-1.31, 14.783, 24.309], [-0.794, 10.31, 24.309], [5.921, 11.205, 24.309], [-4.668, 14.336, 24.309], [2.047, 15.23, 24.309], [4.242, 10.981, 26.634], [0.368, 15.007, 26.634], [0.885, 10.534, 26.634], [1.401, 6.061, 26.634], [-2.989, 14.56, 26.634], [-2.472, 10.087, 26.634], [2.822, 8.521, 26.634], [-1.052, 12.547, 26.634], [-0.536, 8.074, 26.634], [-1.569, 17.02, 26.634], [-4.409, 12.099, 26.634], [2.305, 12.994, 26.634]]}, "structure_relaxed_by_DFT": {"cell_angstrom": [[6.198, 5.368, 0.0], [-7.747, 8.051, 0.0], [0.0, 0.0, 32.134]], "elements": ["Nb", "Nb", "Nb", "Nb", "Nb", "Nb", "Nb", "Nb", "Nb", "Nb", "Nb", "C", "C", "C", "C", "C", "C", "C", "C", "C", "C", "C", "Nb", "Nb", "Nb", "Nb", "Nb", "Nb", "Nb", "Nb", "Nb", "Nb", "Nb", "Al", "Al", "Al", "Al", "Al", "Al", "Al", "Al", "Al", "Al", "Al", "Nb", "Nb", "Nb", "Nb", "Nb", "Nb", "Nb", "Nb", "Nb", "Nb", "Nb", "C", "C", "C", "C", "C", "C", "C", "C", "C", "C", "C", "Nb", "Nb", "Nb", "Nb", "Nb", "Nb", "Nb", "Nb", "Nb", "Nb", "Nb", "Al", "Al", "Al", "Al", "Al", "Al", "Al", "Al", "Al", "Al", "Al", "Mg", "Mg", "Mg", "Mg", "Mg", "Mg", "Ag", "Ag", "Ag", "Ag", "Ag", "Ag", "Mg", "Mg", "Mg", "Mg", "Mg", "Mg", "Ag", "Ag", "Ag", "Ag", "Ag", "Ag", "Mg", "Mg", "Mg", "Mg", "Mg", "Mg", "Ag", "Ag", "Ag", "Ag", "Ag", "Ag", "Mg", "Mg", "Mg", "Mg", "Mg", "Mg", "Ag", "Ag", "Ag", "Ag", "Ag", "Ag"], "positions_angstrom": [[-4.662, 6.235, 17.139], [-3.092, 8.958, 17.131], [-3.148, 3.55, 17.151], [-1.602, 6.223, 17.156], [-0.051, 8.915, 17.129], [4.677, 6.287, 17.192], [-0.0, 3.584, 17.165], [1.528, 6.256, 17.186], [-1.508, 11.646, 17.14], [-6.156, 8.986, 17.163], [3.142, 3.607, 17.16], [-4.637, 8.043, 15.945], [-3.073, 10.752, 15.945], [-3.117, 5.338, 15.924], [-1.565, 8.019, 15.918], [0.006, 10.717, 15.926], [-1.559, 2.684, 15.952], [-0.015, 5.362, 15.952], [1.522, 8.027, 15.927], [-1.526, 13.439, 15.963], [1.567, 2.708, 15.957], [3.106, 5.386, 15.97], [-3.11, 7.145, 14.677], [-1.55, 9.837, 14.675], [-1.554, 4.458, 14.688], [-0.011, 7.134, 14.681], [1.54, 9.822, 14.676], [0.01, 1.797, 14.697], [1.555, 4.479, 14.698], [3.098, 7.147, 14.694], [-6.195, 7.167, 14.682], [-4.638, 9.851, 14.689], [4.658, 4.493, 14.694], [-4.656, 6.256, 12.436], [-3.103, 8.943, 12.436], [-3.097, 3.569, 12.438], [-1.555, 6.253, 12.436], [-0.006, 8.934, 12.433], [4.655, 6.269, 12.444], [0.008, 3.58, 12.444], [1.554, 6.261, 12.441], [-1.553, 11.634, 12.44], [-6.195, 8.953, 12.443], [3.104, 3.586, 12.445], [-3.099, 7.157, 10.206], [-1.55, 9.84, 10.206], [-1.55, 4.473, 10.206], [0.0, 7.157, 10.206], [1.55, 9.84, 10.206], [0.0, 1.789, 10.206], [1.55, 4.473, 10.206], [3.099, 7.157, 10.206], [-6.198, 7.157, 10.206], [-4.648, 9.84, 10.206], [4.648, 4.473, 10.206], [-4.647, 8.052, 8.96], [-3.098, 10.736, 8.96], [-3.098, 5.368, 8.96], [-1.548, 8.052, 8.96], [0.001, 10.736, 8.96], [-1.548, 2.684, 8.96], [0.001, 5.368, 8.96], [1.551, 8.052, 8.96], [-7.746, 8.052, 8.96], [1.551, 2.684, 8.96], [3.1, 5.368, 8.96], [-4.646, 6.263, 7.708], [-3.096, 8.947, 7.708], [-3.096, 3.58, 7.708], [-1.547, 6.263, 7.708], [0.003, 8.947, 7.708], [4.651, 6.263, 7.708], [0.003, 3.58, 7.708], [1.552, 6.263, 7.708], [-1.547, 11.631, 7.708], [-6.195, 8.947, 7.708], [3.102, 3.58, 7.708], [-3.099, 7.157, 5.5], [-1.549, 9.841, 5.5], [-1.549, 4.473, 5.5], [0.0, 7.157, 5.5], [1.55, 9.841, 5.5], [0.0, 1.789, 5.5], [1.55, 4.473, 5.5], [3.099, 7.157, 5.5], [-6.198, 7.157, 5.5], [-4.648, 9.841, 5.5], [4.649, 4.473, 5.5], [4.564, 8.779, 19.698], [0.526, 12.748, 19.67], [1.244, 8.303, 19.69], [0.083, 17.275, 19.7], [-2.839, 12.329, 19.684], [4.017, 13.187, 19.677], [2.654, 10.728, 19.622], [-1.393, 14.807, 19.622], [-0.824, 10.28, 19.612], [6.027, 11.214, 19.615], [-4.648, 14.367, 19.617], [1.918, 15.22, 19.611], [4.275, 11.01, 21.965], [0.328, 14.976, 21.961], [0.884, 10.543, 21.932], [1.42, 6.081, 21.982], [-3.008, 14.551, 21.98], [-2.505, 10.064, 21.927], [2.853, 8.561, 22.003], [-1.098, 12.514, 21.964], [-0.518, 8.104, 21.954], [-1.562, 17.02, 22.029], [-4.44, 12.066, 22.013], [2.285, 12.986, 21.926], [4.495, 8.742, 24.281], [0.621, 12.768, 24.281], [1.138, 8.295, 24.281], [0.105, 17.241, 24.281], [-2.736, 12.321, 24.281], [3.978, 13.215, 24.281], [2.558, 10.755, 24.281], [-1.316, 14.781, 24.281], [-0.799, 10.308, 24.281], [5.915, 11.202, 24.281], [-4.673, 14.334, 24.281], [2.042, 15.228, 24.281], [4.237, 10.979, 26.605], [0.363, 15.004, 26.605], [0.879, 10.532, 26.605], [1.396, 6.058, 26.605], [-2.994, 14.557, 26.605], [-2.478, 10.084, 26.605], [2.816, 8.519, 26.605], [-1.058, 12.544, 26.605], [-0.541, 8.071, 26.605], [-1.574, 17.017, 26.605], [-4.415, 12.097, 26.605], [2.3, 12.992, 26.605]]}, "work_of_adhesion_is_capped": "The calculated work to part is larger than the metal's own work of cohesion, so the work of adhesion is the latter. The work to part is the interface's, and a margin of under about 0.1 J/m² doesn't settle which would break first.", "run_times": ["search of a film's placings with PET-MAD (136 atoms): 59 s on 16 vCPUs (AMD EPYC).", "r²SCAN+rVV10 relaxation of a slab, 5 runs (48 to 136 atoms): 27 to 259 s each on 16 vCPUs (AMD EPYC, Intel Xeon)."]}